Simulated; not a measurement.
{"formula": "Ca2Mg3Au2", "space_group": "C2/m", "property": "orbital make-up of the electronic states", "method": {"name": "r²SCAN, with Löwdin's projections of the states", "program": "our DFT code", "known_error": "In our tests on 61 crystals, our DFT code and VASP agreed within 0.05 eV on a centre and 1 point on a share nine times in ten, but another choice of orbitals often changes a share by 10 to 60% of itself, and typically moves a centre by 0.1 eV, or by 0.3 for an early metal's d and 0.7 for a metal's p."}, "notes": ["Our DFT code projects the states on free atoms' orbitals, made orthogonal by Löwdin's method, and our own script averages over energy, so counts and shares are approximate.", "A shell's centre is the mean energy of the middle 80% of its filled states, over all its element's atoms, and its marks are the means around their 10% and 90% points. Its count includes its share of the bonds, so a formally empty shell has one too.", "Energies are from the Fermi level, and states are counted down to −12 eV. A shell may have gaps between its marks, so its centre is a mean and needn't be a level. Weight in a distant band can pull a mark far out, and the centre too.", "Densities of states are of both spins, and are converged to about 5%, except beside narrow peaks and in dips. Those at the Fermi level are averaged over about 0.1 eV, so beside a steep edge they take in its tail.", "The empty d shell of Ca is projected on for the shares, and not for the counts.", "The d shell of Ca is wide enough to take in part of the neighbours' states, so its weight at the Fermi level can be too high.", "These states are calculated without spin–orbit coupling, which would split Au 5d."], "caution": "Some of these results are doubtful; see the notes after them.", "structure": {"cell": {"a": 10.799, "b": 4.368, "c": 7.709, "beta": 113.72}, "sites": [["Ca", "4i", 0.3576, 0, 0.2109], ["Mg", "2a", 0, 0, 0], ["Mg", "4i", 0.1371, 0, 0.4385], ["Au", "4i", 0.3525, 0, 0.7901]], "relaxed_in": "r²SCAN", "starting_structure": "a calculated one from the Alexandria database"}, "values": {"filled_shells": {"Au 5d": {"electrons_per_atom": 9.8, "centre_eV": -5.0, "lower_mark_eV": -5.5, "upper_mark_eV": -4.6}}, "states_at_the_fermi_level_per_eV_per_atom": 0.43, "mean_states_per_eV_per_atom_in_ranges_from_the_fermi_level": {"−1.5 to 0 eV": 0.39, "−0.3 to 0 eV": 0.45, "0 to 0.3 eV": 0.43, "0 to 1.5 eV": 0.51}, "shares_at_the_fermi_level_percent": {"Ca 3d": 30, "Au 5d": 2, "the rest": 67}, "states_at_the_fermi_level_per_eV_per_atom_of_its_element": {"Ca 3d": 0.46, "Au 5d": 0.033}}, "ground_state": {"method": "r²SCAN", "program": "our DFT code", "energy_above_hull_meV_per_atom": 15, "magnetic_order": "none"}, "notes_on_the_results": {"notes": ["Within 1.5 eV of the Fermi level the density of states, per eV and atom and averaged over about 0.1 eV, is highest (0.66) at +0.95 eV. Within 1.5 eV of the Fermi level it is lowest (0.30) at the lower end of that range.", "The rest of the states lies in shells that aren't named, such as most elements' outer s, or in no orbital, as between the atoms. At the Fermi level it is so large that the named shells are a poor description. Most metals' empty p shells aren't projected on, so their neighbours' counts and shares take in part of that weight."]}, "run_times": {"this_property": ["Our DFT code, r²SCAN single point with density of states, 2 runs (7 atoms, 405 k-points, 2,890-point k-mesh for the density of states): 30 to 32 s each on 16 vCPUs (AMD EPYC).", "Of these, the runs added for the analysis of the shells (methods run: r²SCAN) used 8.0 vCPU-minutes.", "Of these, the runs added for the analysis of the Fermi level (methods run: r²SCAN) used 8.5 vCPU-minutes.", "A calculation may also rest on runs that weren't added for it."]}}